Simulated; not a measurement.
{"formula": "C20H10Cl2N2O2", "space_group": "P-1", "property": "Bader charges", "method": {"name": "r²SCAN+rVV10, with Bader's analysis of the density", "program": "our DFT code", "known_error": "In our tests on over 100 crystals, our DFT code's and VASP's mean charges of an element differed by 0.01 e in the median, and by about 0.3 e at most, in perchlorates, where our DFT code's match a calculation with all the electrons."}, "notes": ["Sites are numbered by element in the order of the structure's list, and are given only where an element's atoms differ by 0.05 e or more.", "A Bader charge is not an oxidation state: in a salt it's usually smaller, and in an alloy it also counts how the atoms share the space.", "Our own script averages the atoms' charges, and gives any maximum of the density on a bond between two like atoms of a non-metal or metalloid to those atoms."], "caution": "The crystal's structure or ground state is in some doubt; see the notes after the results.", "values": {"mean_charges_e": {"C": 0.2, "H": 0.17, "O": -1.23, "N": -1.36, "Cl": -0.25}, "charges_of_unlike_sites_e": {"C1": -0.02, "C2": 0.96, "C3": 0.01, "C4": 0.47, "C5": 0.01, "C6": -0.01, "C7": -0.01, "C8": 0.03, "C9": 0.05, "C10": 0.48, "H1": 0.1, "H2": 0.08, "H3": 0.09, "H4": 0.09, "H5": 0.52}, "mean_basin_volumes_Å3": {"C": 9.2, "H": 5.4, "O": 16.4, "N": 12.7, "Cl": 31.1}}, "structure": {"cell": {"a": 3.719, "b": 6.311, "c": 15.644, "alpha": 94.48, "beta": 90.81, "gamma": 99.06}, "sites": [["C", "2i", 0.0322, 0.3788, 0.0703], ["C", "2i", 0.0686, 0.2527, 0.1435], ["C", "2i", 0.1576, 0.7167, 0.0036], ["C", "2i", 0.1942, 0.599, 0.0738], ["C", "2i", 0.302, 0.4205, 0.643], ["C", "2i", 0.2882, 0.3639, 0.2157], ["C", "2i", 0.3608, 0.31, 0.7128], ["C", "2i", 0.3536, 0.2533, 0.2873], ["C", "2i", 0.4432, 0.6407, 0.644], ["C", "2i", 0.4379, 0.5839, 0.215], ["H", "2i", 0.146, 0.3399, 0.5876], ["H", "2i", 0.2519, 0.1405, 0.7137], ["H", "2i", 0.2426, 0.0841, 0.2865], ["H", "2i", 0.2725, 0.8857, 0.0061], ["H", "2i", 0.5214, 0.8471, 0.1444], ["O", "2i", 0.0781, 0.9388, 0.8564], ["N", "2i", 0.3853, 0.6936, 0.1458], ["Cl", "2i", 0.3554, 0.7811, 0.5569]], "relaxed_in": "r²SCAN+rVV10", "starting_structure": "a measured one from the Crystallography Open Database"}, "ground_state": {"method": "r²SCAN+rVV10", "program": "our DFT code", "energy_above_hull_meV_per_atom": 247, "magnetic_order": "none"}, "notes_on_the_results": {"notes": ["The remaining notes are on the crystal's structure and ground state.", "In our tests on crystals of molecules, so narrow a gap in r²SCAN+rVV10 was typically 25 to 40% narrower than HSE06's, which may itself be too narrow."]}, "run_times": {"this_property": ["Our DFT code, r²SCAN+rVV10 single point with Bader charges (36 atoms, 120 k-points): 33 s on 16 vCPUs (Intel Xeon)."]}}